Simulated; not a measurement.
{"formula": "RbCr3S5", "space_group": "C2/m", "property": "band gap and magnetic moments under pressure", "method": {"name": "r²SCAN, from cells of slightly less and more volume with the shape and atoms relaxed, at 0 K", "program": "dft", "known_error": "In our tests of r²SCAN on nine mostly stiff crystals without moments, the gap's dE/d ln V was on average 1.0 eV from the measured one and its dE/dP 7 meV per GPa, though a soft crystal's error per GPa can be many times that, and those tests say nothing of a magnet's slopes."}, "notes": ["The remaining notes are on the crystal's structure and ground state.", "r²SCAN can choose the wrong magnetic order, or give one to a crystal that really has none."], "caution": "The crystal's structure or ground state is in some doubt; see the notes after the results.", "structure": {"cell": {"a": 19.538, "b": 3.533, "c": 12.197, "beta": 123.03}, "sites": [["Rb", "4i", 0.246, 0, 0.3332], ["Cr", "2a", 0, 0, 0], ["Cr", "2c", 0, 0, 0.5], ["Cr", "4i", 0.3363, 0, 0.1112], ["Cr", "4i", 0.486, 0, 0.731], ["S", "4i", 0.0755, 0, 0.8936], ["S", "4i", 0.0912, 0, 0.4175], ["S", "4i", 0.2427, 0, 0.8836], ["S", "4i", 0.4207, 0, 0.8476], ["S", "4i", 0.425, 0, 0.3494]], "relaxed_in": "r²SCAN", "starting_structure": "a calculated one from the Materials Project"}, "values": {"gap_slope_with_pressure_meV_per_GPa": -19.7, "gap_slope_with_log_volume_eV": 1.11, "least_direct_gap_slope_with_log_volume_eV": 1.09, "log_moment_slope_with_log_volume": 0.31, "hydrostatic_bulk_modulus_GPa": 56.4}, "ground_state": {"method": "r²SCAN", "program": "dft", "energy_above_hull_meV_per_atom": 0, "band_gap_eV": 1.34, "magnetic_order": "antiferromagnetic", "kind_of_order_is_decided_in_this_method": false}, "notes_on_the_results": {"notes": ["With 2% less and more volume (steps of 0.02 in ln V), and the shape and atoms relaxed, in the same magnetic order, the pressure changes by +1.19 and −1.07 GPa, which is a bulk modulus of 56.4 GPa. Each 1% of volume changes a by 0.56%, b by 0.24% and c by 0.32%, and the angles too.", "The r²SCAN gap changes by −25 meV when squeezed and by +20 meV when stretched, so dE/d ln V is 1.11 eV and dE/dP is −19.7 meV per GPa.", "The least direct gap changes by −23 meV when squeezed and by +20 meV when stretched, so its dE/d ln V is 1.09 eV and its dE/dP is −19.3 meV per GPa.", "The integral of the spin density's size, which is 1.10 μB per atom, changes by −0.63% when squeezed and by +0.62% when stretched, so d ln m/d ln V is 0.31.", "The remaining notes are on the crystal's structure and ground state.", "The magnetic order is undecided, since the lowest states are too close to rank with confidence.", "In its magnetic order, a distortion shifts atoms by up to 0.03 Å, which is averaged out in the structure that is given.", "Without a U, the gap in r²SCAN of a compound with moments on an open d shell can be several times too narrow."]}, "run_times": {"this_property": ["r²SCAN relaxation in a fixed cell, 9 runs (36 atoms, 90 k-points, spin-polarised): from 56 s (1 step) to 3.0 min (4 steps) on 16 vCPUs (AMD EPYC), summing to 19 min.", "r²SCAN single point with band energies, 3 runs (36 atoms, 90 k-points, bands at 30 k-points, spin-polarised): 65 s to 1.9 min each on 16 vCPUs (AMD EPYC), summing to 4.5 min.", "Together these used 6.2 vCPU-hours."]}}